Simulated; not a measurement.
{"formula": "SrCa2I6", "space_group": "C2/m", "property": "effective masses", "method": {"name": "r²SCAN+rVV10 without spin–orbit coupling or phonons, as the bare bands' conductivity masses, averaged over each edge's carriers at 300 K", "program": "The DFT code and BoltzTraP2 26.3.1", "known_error": "In our tests against HSE06 with spin–orbit coupling, r²SCAN's mean masses were 8% off for the electrons of 12 semiconductors and 13% off for the holes of nine, which were mostly too light."}, "notes": ["A carrier's mass is the harmonic mean over directions.", "The distance to the next band is the least at one k-point, among the states within 0.1 eV of the edge.", "Spin–orbit coupling on its heavy atoms can change the masses markedly.", "Coordinates of k are in the reciprocal axes of the conventional cell.", "The remaining notes are on the crystal's structure and ground state.", "The gap of a halide in r²SCAN+rVV10 is typically 25 to 35% too narrow, by our tests.", "With spin–orbit coupling a gap in r²SCAN+rVV10 is usually too narrow, so it needn't be nearer the real one than the gap without."], "caution": "The crystal's structure or ground state is in some doubt; see the notes after the results.", "values": {"electron_mass_mₑ": 0.65, "electron_masses_by_direction_mₑ": {"along b": 0.53, "at 28° from the normal to the ab plane": 0.63, "at 6° from [10−1]": 0.89}, "electron_mass_within_layers_mₑ": 0.58, "electron_density_of_states_mass_mₑ": 1.2, "effective_density_of_conduction_states_at_300_K_per_cm3": 3.5e+19, "conduction_bottom_at": "zone-boundary point k = (1, 0, 0)", "distance_to_the_next_conduction_band_eV": 0.31, "hole_mass_mₑ": 0.96, "hole_masses_by_direction_mₑ": {"at 19° from [10−1]": 0.48, "along b": 1.9, "at 22° from [101]": 2.0}, "hole_mass_within_layers_mₑ": 2.0, "hole_density_of_states_mass_mₑ": 1.2, "effective_density_of_valence_states_at_300_K_per_cm3": 3.3e+19, "valence_top_at": "Γ", "distance_to_the_next_valence_band_eV": 0.17}, "structure": {"cell": {"a": 19.175, "b": 4.558, "c": 8.805, "beta": 99.66}, "sites": [["Sr", "2a", 0, 0, 0], ["Ca", "4i", 0.3318, 0, 0.662], ["I", "4i", 0.1726, 0, 0.0934], ["I", "4i", 0.1664, 0, 0.5838], ["I", "4i", 0.4976, 0, 0.7355]], "relaxed_in": "r²SCAN+rVV10", "starting_structure": "a calculated one from the Alexandria database"}, "ground_state": {"method": "r²SCAN+rVV10", "program": "dft", "energy_above_hull_meV_per_atom": 9, "magnetic_order": "none"}, "notes_on_the_results": {"notes": ["The remaining notes are on the crystal's structure and ground state.", "Only estimates put some other structures of this formula higher, so one may still be lower. They rest partly on a stored DFT result in the DFT code's r²SCAN+rVV10, and partly on structures that a learned potential relaxed, and DFT didn't."]}, "run_times": {"this_property": ["r²SCAN+rVV10 single point with band energies, 5 runs (9 atoms, 24 k-points): from 7 s (bands at 50 k-points) to 16 s (bands at 320 k-points) on 16 vCPUs (AMD EPYC), summing to 61 s.", "BoltzTraP2, band interpolation and Boltzmann transport (9 atoms, 6 bands, 564 irreducible k-points): 8 s on 4 vCPUs (AMD EPYC).", "Together these used 17 vCPU-minutes."]}}